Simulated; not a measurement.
{"formula": "YNiGa", "space_group": "Pnma", "property": "electron–phonon coupling and superconductivity", "method": {"name": "Harmonic phonons and their coupling to the electrons by linear response in r²SCAN, without spin–orbit coupling, and then the isotropic Eliashberg equations, with an assumed μ* of 0.13, the conventional value (arXiv:cond-mat/9604124), which we take at the phonons' root mean square energy", "program": "dft", "known_error": "In our tests on 39 superconductors it gave 0.3 to 5.5 times the measured transition temperature, and typically 1.3 times, on 20 its λ was typically 1.5 times the value inferred from experiment, and a few metals that hardly superconduct, or don't, got transitions of up to 12 K."}, "notes": ["The mesh of phonons stands for a supercell 11 Å wide. The electrons' smearing of 0.4 eV, with which the phonons were calculated, can hide a weak charge-density wave. For the sums over the Fermi surface, the phonons and their coupling were interpolated onto a much denser mesh.", "With an eighth of the points on the mesh for the Fermi surface, λ comes out within 1%, and the transition within 0.1 K. The full mesh's density of states is within 3% of the converged one. The phonons' own mesh wasn't refined. At q = (0, 0, 0.5), q = (0, 0.5, 0.5), q = (0.5, 0, 0.5) and q = (0.5, 0.5, 0.5) in the reciprocal axes of the cell that is given, where a distortion would double the primitive cell, the phonons are merely interpolated, so an instability there could be missed.", "In our test, V and two compounds of Ni got three to five times their measured transitions, and other crystals that are rich in V, Cr or Ni may too.", "Our own script gets the gap at 0 K, which is Δ and not 2Δ, from the isotropic transition by Mitrović's fit, the coherence length from that gap, and the penetration depth from λ and the plasma energy, as means over directions for a crystal without defects."], "caution": "Some of these results are doubtful; see the notes after them.", "values": {"electron_phonon_coupling_lambda": 0.51, "lambda_by_the_element_that_moves": {"Y": 0.19, "Ni": 0.16, "Ga": 0.16}, "three_lowest_branches_share_of_lambda_percent": 32, "most_strongly_coupled_share_of_the_zone_that_gives_half_of_lambda_percent": 44, "superconducting_temperature_K": 0.92, "superconducting_temperature_at_other_mu_star_K": {"0.10": 1.6, "0.16": 0.48}, "superconducting_temperature_anisotropic_K": 0.97, "superconducting_temperature_by_mcmillans_formula_K": 1.1, "superconducting_temperature_by_allen_and_dynes_formula_K": 1.1, "superconducting_gap_meV": 0.14, "london_penetration_depth_nm": 69, "coherence_length_nm": 380, "sommerfeld_coefficient_with_phonon_enhancement_mJ_per_K2_per_mol_of_formula_units": 6.3, "states_of_both_spins_at_fermi_level_per_eV_per_atom": 0.59, "plasma_energy_eV": 3.5, "root_mean_square_fermi_speed_1e6_m_per_s": 0.38, "coupling_weighted_logarithmic_mean_phonon_energy_meV": 12, "coupling_weighted_root_mean_square_phonon_energy_meV": 14, "lambda_times_mean_square_phonon_energy_meV2": 110, "phonon_energy_below_which_half_of_lambda_lies_meV": 12, "highest_phonon_energy_meV": 27}, "structure": {"cell": {"a": 6.901, "b": 4.292, "c": 7.221}, "sites": [["Y", "4c", 0.0163, 0.25, 0.199], ["Ni", "4c", 0.298, 0.25, 0.9108], ["Ga", "4c", 0.182, 0.25, 0.582]], "relaxed_in": "r²SCAN", "starting_structure": "a calculated one from the Materials Project"}, "ground_state": {"method": "r²SCAN", "program": "dft", "energy_above_hull_meV_per_atom": 0, "magnetic_order": "none"}, "notes_on_the_results": {"notes": ["The anisotropic transition temperature is from equations that let the gap vary over the Fermi surface, and follow the density of states away from the Fermi level. At a quarter of that temperature, the middle 90% of the states at the Fermi level have gaps of 0.116 to 0.181 meV, a spread of 46% of their mean. With a transition under 1 K, that spread is unsure, and isn't among the values.", "The remaining notes are on the crystal's structure and ground state.", "Learned potentials relaxed some other structures of this formula and put them higher, and DFT didn't calculate them, so one may still be lower."]}, "run_times": {"this_property": ["r²SCAN single point, 2 runs (12 atoms): 10 s (48 k-points) and 38 s (400 k-points) on 4 vCPUs (AMD EPYC).", "r²SCAN relaxation (12 atoms, 180 k-points, 5 steps): 14 s on 16 vCPUs (AMD EPYC).", "r²SCAN DFPT electron–phonon coupling with its ground state, Boltzmann resistivity and Eliashberg equations (12 atoms, 216 k-points, 8-point q-mesh, 4,096-point fine k- and q-mesh): 82 min on 60 vCPUs (Intel Xeon).", "Together these used 83 vCPU-hours."]}}